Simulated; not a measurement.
{"formula": "Ba2YWO6", "space_group": "R-3m", "property": "magnetic ordering temperature, exchange couplings and magnons", "method": {"name": "r²SCAN+U (U = 3 eV on W) fit to collinear orders' energies, with a classical Monte Carlo", "program": "The DFT code and UppASD 6.0.2", "known_error": "On oxides and fluorides with a U it was mostly too low, and came within a quarter of the measured ordering temperature for 7 of 9 in our first test but only 1 of 11 in a second, where it gave 0.1 to 2 times the measured one, and it was far too high for a ferromagnetic iodide."}, "notes": ["The couplings are from the energies of collinear orders, with the relaxed crystal held. 14 runs were made, in cells of up to 40 atoms. The k-meshes have 16 to 32 points.", "The magnons are from linear spin-wave theory without anisotropy.", "The Curie–Weiss temperature is much rougher than an ordering temperature, and can have the wrong sign where couplings compete.", "A coupling's neighbours are the number of such pairs that an atom of its first site has, on average.", "With the same couplings, quantum spins S would have mean-field and Curie–Weiss temperatures (S + 1)/S times as large as these classical ones.", "With a U the couplings and magnons may still be too strong. Classical spins order too low, which can hide that in the temperature.", "The values leave out spin–orbit coupling.", "The remaining notes are on the crystal's structure and ground state.", "The gap in r²SCAN+U may be too narrow, but a U on Mo or W can also open a gap in a crystal that is really a metal.", "The magnetic orders were compared without spin–orbit coupling, which is strong on W, and can change which is lowest.", "r²SCAN+U can choose the wrong magnetic order, or give one to a crystal that really has none.", "A U can give moments to a compound with one d electron that really has none, as it does the metal SrVO₃, and VO₂, whose ions really pair.", "With a U, an order of the d orbitals can distort a crystal far more than it really does."], "caution": "Some of these results are doubtful; see the notes after them.", "values": {"neel_temperature_K": 11, "mean_field_temperature_K": 16, "curie_weiss_temperature_K": -2.6, "model_keeps_the_order": true, "magnon_bandwidth_meV": 12, "fastest_magnon_speed_km_per_s": 5.1, "slowest_magnon_speed_km_per_s": 2.7, "mean_spins_with_what_they_induce_μB": {"W": 1.0}, "chief_couplings": [{"pair": "W–W", "distance_Å": 5.92, "neighbours": 4, "spins": "parallel", "J_meV": 0.42}, {"pair": "W–W", "distance_Å": 5.92, "neighbours": 2, "spins": "opposed", "J_meV": 0.41}, {"pair": "W–W", "distance_Å": 5.99, "neighbours": 4, "spins": "opposed", "J_meV": -0.11}, {"pair": "W–W", "distance_Å": 8.42, "neighbours": 4, "spins": "opposed", "J_meV": -0.69}]}, "structure": {"cell": {"a": 5.994, "c": 14.393}, "sites": [["Ba", "6c", 0, 0, 0.2511], ["Y", "3a", 0, 0, 0], ["W", "3b", 0, 0, 0.5], ["O", "18h", 0.1581, 0.8419, 0.5769]], "relaxed_in": "r²SCAN+U (U = 3 eV on W)", "starting_structure": "a guess, made by putting other elements into another crystal's structure, and relaxing or resizing it with learned potentials"}, "ground_state": {"method": "r²SCAN+U", "program": "dft", "energy_above_hull_meV_per_atom": 1, "magnetic_order": "antiferromagnetic"}, "notes_on_the_results": {"notes": ["They are fitted to E = −Σ J e·e over pairs of unit vectors, so a positive J favours parallel spins. There are 5 couplings, out to 8.4 Å, which take in those of longer bonds. Of the couplings, 1 is too small to tell from none, and taken as none. The fit has no separate term for one bond within that reach, at 8.42 Å, so its coupling is either missing or taken in by others. The fit misses the energies by 0.10 meV per spin, where those energies span 3.7 meV per spin. So large a misfit could hide weak couplings that matter, so the results are rough.", "All of one atom's couplings add up to: W +4.07 meV. In such a sum each counts as positive where it favours this order. In the model, parallel spins lie 2.4 meV per spin above this order, with the structure held.", "In the model this order is stable against every small turn, so no spiral, canting or other order lies lower.", "The remaining notes are on the crystal's structure and ground state.", "The crystal's relaxation began in space group Fm-3m with 10 atoms in the primitive cell, and didn't keep that symmetry.", "The lowest calculated mixture of competing phases rests on the fitted energy of W, with which that metal's compounds are usually off by 0.1 eV for each of its atoms, and seldom by over 0.3. Alloys and other metal-rich compounds of W are left out in r²SCAN+U, and one of them might lower the mixture."]}, "run_times": {"this_property": ["r²SCAN+U single point, 2 runs (20 atoms, 32 k-points, spin-polarised): 43 to 52 s each on 4 vCPUs (Intel Xeon).", "r²SCAN+U single point, 12 runs (40 atoms, 16 k-points, spin-polarised): 14 to 39 s each on 16 vCPUs (Intel Xeon), summing to 5.7 min.", "UppASD, classical Heisenberg Monte Carlo temperature scan with the model's ground state and spin waves (2 spins and 14 couplings per cell, supercells of some thousands of spins): 16 s on 16 vCPUs (Intel Xeon).", "Together these used 1.7 vCPU-hours."]}}